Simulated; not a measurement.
{"formula": "Na4U3MoN8", "space_group": "R-3m", "property": "refractive index and optical absorption", "method": {"name": "r²SCAN by independent particles, moved to HSE06's gap, without excitons, local fields, phonons or spin–orbit coupling", "program": "dft", "known_error": "In our test on PbTe, whose gap spin–orbit coupling nearly closes, this method falsely made it a solar cell of 28% efficiency."}, "notes": ["Spin–orbit coupling, which is left out, splits a partly filled f shell, and may change the gap and this spectrum markedly.", "The onsets share the error of HSE06's gap. We have no test on such magnets, and in our tests on four magnetic dioxides of actinides HSE06 missed the measured gap by 0.3 eV on average.", "The remaining notes are on the crystal's structure and ground state.", "A partly filled 5f shell has several states in r²SCAN, and a calculation can end in one that is up to 0.1 eV per atom above the lowest, with another gap and another ranking of the magnetic orders. In our tests against measurement, r²SCAN bound U₂N₃ too strongly, by 0.12 to 0.15 eV per atom, though it had UN's formation energy right.", "The ground state's moments on uranium are the spins alone, without the orbital moments that spin–orbit coupling brings. The real moments on uranium, and their order, may be quite different, or they may vanish.", "r²SCAN puts the filled 5f levels of uranium too high and the empty ones too low, so the real gap may be much wider than r²SCAN's.", "The ground state's band edges weren't searched for again with spin–orbit coupling, so its gap with that may be too wide. The ground state's two gaps alone don't show whether spin–orbit coupling has inverted the bands.", "With spin–orbit coupling a gap in r²SCAN is usually too narrow, unless the bands are inverted, so it needn't be nearer the real one than the gap without.", "r²SCAN can choose the wrong magnetic order, or give one to a crystal that really has none."], "caution": "Some of these results are doubtful; see the notes after them.", "structure": {"cell": {"a": 6.795, "c": 16.838}, "sites": [["Na", "3a", 0, 0, 0], ["Na", "9e", 0.5, 0, 0], ["U", "9d", 0.5, 0, 0.5], ["Mo", "3b", 0, 0, 0.5], ["N", "6c", 0, 0, 0.2301], ["N", "18h", 0.1636, 0.8364, 0.1045]], "relaxed_in": "r²SCAN", "starting_structure": "a calculated one from the Alexandria database"}, "values": {"refractive_index_at_long_wavelengths": 2.89, "electronic_permittivity": 8.38, "refractive_index_at_589_nm": 2.5, "refractive_index_at_589_nm_by_polarisation": {"across c": 2.62, "along c": 2.32}, "birefringence_at_long_wavelengths": 1.054, "birefringence_at_589_nm": 0.569, "abbe_number": null, "onset_of_direct_absorption_at_1_per_μm_eV": 1.57, "onset_above_band_gap_eV": 0.07, "onset_of_direct_absorption_at_10_per_μm_eV": 1.58, "direct_absorption_at_589_nm_per_μm": 21, "efficiency_of_an_ideal_solar_cell_0.5_μm_thick_by_direct_absorption_percent": 29.3}, "ground_state": {"method": "r²SCAN", "program": "dft", "energy_above_hull_meV_per_atom": 69, "magnetic_order": "antiferromagnetic", "kind_of_order_is_decided_in_this_method": false}, "notes_on_the_results": {"notes": ["Spin–orbit coupling takes much of r²SCAN's gap, so this spectrum, which lacks it, may be far from the real one.", "Every transition is moved up by 1.25 eV, which makes the least direct gap 1.57 eV, as in HSE06. The band gap in HSE06 is 1.49 eV, and without phonons nothing is absorbed between the two. The calculated cell, of 64 atoms, is nearly 16 copies of a smaller one, whose bands it folds together, so the least direct gap here may be an indirect gap of that smaller cell.", "The transition across r²SCAN's least direct gap is weak: its Kane energy 2|p|²/m is 0.07 eV, as a mean over polarisations (0.10 across c and 0.00 along c). The first transition at that point whose mean Kane energy is 1 eV or more lies 2.28 eV higher. But absorption is strong just above that gap, so the transition across the least direct gap doesn't describe the edge.", "The polarisations' onsets lie close together: their spread, from where one reaches 1 per μm to where all do, is 0.08 eV.", "Up to 9 eV, the mean ε₂, smoothed by 0.1 eV, has 6 peaks, of which the lowest in energy and the most prominent are 6.3 at 1.7 eV, 3.9 at 2.7 eV, 6.6 at 3.9 eV and 6.9 at 4.9 eV.", "Light of 589 nm lies above the direct gap, so the index there is the real part of a complex one, which we haven't tested and which can change fast with the wavelength. The mean index rises by 0.0679 from 656 to 486 nm, for an Abbe number of 21.6, which doesn't count, since the crystal absorbs at or near those wavelengths.", "Sunlight (AM1.5G) offers 29.2 mA/cm² above the band gap of 1.49 eV, of which a film 500 nm thick on a mirror, with no reflection at its front, absorbs 26.6 by direct transitions. With only the radiative loss of a perfect absorber with that gap, a film's efficiency would be 29.3%. That is as uncertain as the absorption near the edge.", "The shift exceeds the gap that it corrects, so the strength of the absorption near the edge is uncertain. Where that absorption is strong, the index is uncertain too, even at long wavelengths. In a magnet one shift for all transitions is crude, and those within an ion's own shell, which colour many such crystals, are missing. Its magnetic order, with its orbitals, has less symmetry than the given structure, and so adds to any difference between polarisations. Domains, or warmth, would average that part out. With uranium, spin–orbit coupling could lower the edge by anything from almost nothing to about 1.2 eV, and no value from this spectrum is corrected for that. If p, d or f levels of uranium form a band edge, spin–orbit coupling mixes them, which can brighten a weak or forbidden transition, though not one that parity forbids. r²SCAN misplaces the f levels of uranium, so the transitions from or to them are unreliable.", "The order of its spins splits polarisations that the given structure makes alike, so the spread of the onsets is unsure, and the birefringence may owe something to that order.", "HSE06 can hold up moments and open a false gap in a compound of a 4d or 5d metal that is really a metal, as many ruthenates and molybdates are.", "The remaining notes are on the crystal's structure and ground state.", "The magnetic order is undecided, since the states that were compared may fill their orbitals differently.", "In its magnetic order, a distortion strains the crystal by up to 0.8% and shifts atoms by up to 0.04 Å, which is averaged out in the structure that is given."]}, "run_times": {"this_property": ["HSE06 single point with band energies, 2 runs (64 atoms, 9 k-points, bands at 2 k-points, spin-polarised): 15 to 18 min each on 32 vCPUs (Intel Xeon).", "PBEsol+U single point, 2 runs (64 atoms, 6 k-points, spin-polarised): 4.2 to 5.3 min each on 4 vCPUs (Intel Xeon).", "PBEsol+U search for the lowest filling of the orbitals (64 atoms, 6 k-points, spin-polarised, light settings): 9.3 min on 16 vCPUs (Intel Xeon).", "r²SCAN single point with independent-particle optics (64 atoms, 64 k-points, 355 empty bands, k·p interpolation between the k-points, spin-polarised): 2.6 h on 32 vCPUs (Intel Xeon).", "r²SCAN single point with independent-particle optics (64 atoms, 64 k-points, 1 k-point for the optics, 237 empty bands, spin-polarised): 5.8 min on 16 vCPUs (Intel Xeon).", "Together these used 105 vCPU-hours."]}}